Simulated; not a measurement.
{"formula": "Mg2HfIn", "space_group": "P4/mmm", "property": "plasma frequency and Fermi velocity", "method": {"name": "r²SCAN", "program": "The DFT code and BoltzTraP2 26.3.1", "known_error": "In our tests on 28 metals, its plasma frequencies missed the measured ones by 13% in the median and were mostly too high, most of all in the magnets Fe and FeSn, at 1.7 and 2.6 times the measured."}, "notes": ["BoltzTraP2 interpolated the bands from 231 irreducible k-points. The sums over the Fermi surface are at 300 K, without spin–orbit coupling. The plasma frequency is Drude's, unscreened. All electrons are taken to have one mean free path λ, which isn't calculated. Correlations that make electrons heavier are left out."], "values": {"plasma_frequency_eV": 4.4, "rms_fermi_velocity_1e5_m_per_s": 6.24, "resistivity_times_mean_free_path_1e-16_ohm_m2": 17.3, "lowest_plasma_frequency_eV": 4.33, "highest_plasma_frequency_eV": 4.43, "resistivity_times_mean_free_path_along_best_axis_1e-16_ohm_m2": 16.8, "resistivity_times_mean_free_path_along_worst_axis_1e-16_ohm_m2": 17.5}, "structure": {"cell": {"a": 4.325, "c": 4.495}, "sites": [["Mg", "2e", 0, 0.5, 0.5], ["Hf", "1a", 0, 0, 0], ["In", "1c", 0.5, 0.5, 0]], "relaxed_in": "r²SCAN", "starting_structure": "a calculated one from the Alexandria database"}, "ground_state": {"method": "r²SCAN", "program": "dft", "energy_above_hull_meV_per_atom": 2, "magnetic_order": "none"}, "notes_on_the_results": {"notes": ["The plasma frequency is 4.43 eV in the ab plane and 4.33 along c, with a root mean square of 4.40. On their own k-mesh, these sums have 0.40 states per eV and atom at the Fermi level.", "The resistivity times λ is 17.5 × 10⁻¹⁶ Ω m² in the ab plane and 16.8 along c, with a harmonic mean of 17.3."]}, "run_times": {"this_property": ["r²SCAN single point with band energies, 3 runs (4 atoms, 588 k-points): from 7 s (bands at 100 k-points) to 11 s (bands at 320 k-points) on 4 vCPUs (AMD EPYC), summing to 26 s.", "BoltzTraP2, band interpolation and Boltzmann transport, 2 runs (4 atoms, 5 bands): 9 s (100 irreducible k-points) and 9 s (231 irreducible k-points) on 4 vCPUs (AMD EPYC).", "Together these used 2.9 vCPU-minutes."]}}